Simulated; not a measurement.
{"formula": "HgCdTe2", "space_group": "Pmn2_1", "property": "point defect", "of": {"defect": "Hg vacancy"}, "method": {"name": "r²SCAN+rVV10 supercell at one k-point, searched from several starting structures in PBEsol, corrected for its size, and set against HSE06's band edges", "program": "VASP 6.6.1, with our DFT code for the band edges and the permittivity, and pydefect 0.10.1 for the correction"}, "notes": ["At a charge of 0 or above, the vacancy's holes can bond the anions around it in many ways. So further starting structures brought those anions together, or moved one towards the empty site. The most promising new structures, if any, were also relaxed in r²SCAN+rVV10, and count where it finds them clearly lower. A still lower one isn't ruled out.", "Only the nearest neighbours are listed, so longer bonds may be left out.", "The remaining notes are on the crystal's structure and ground state.", "The ground state's two gaps alone don't show whether spin–orbit coupling has inverted the bands.", "With spin–orbit coupling a gap in r²SCAN+rVV10 is usually too narrow, unless the bands are inverted, so it needn't be nearer the real one than the gap without."], "caution": "Some of these results are doubtful; see the notes after them.", "values": {"host_band_gap_eV": 0.72, "stable_charges": [0, -2], "transition_levels": [{"charges": "0/-2", "above_valence_band_eV": 0.26, "below_conduction_band_eV": 0.46}], "formation_energy_with_fermi_level_at_valence_band_top_eV": {"+2": 1.58, "+1": 2.24, "0": 1.28, "-2": 1.8}, "formation_energy_with_fermi_level_in_mid_gap_eV": 1.08, "growth_for_these_energies": {"favours_the_defect": "most", "chemical_potentials_from_elements_at_0_K_eV": {"Hg": -0.32}, "in_equilibrium_with": ["the phases into which the crystal would decompose, in its place", "elemental Te", "solid HgTe from the Materials Project"]}, "opposite_growth": {"chemical_potentials_from_elements_at_0_K_eV": {"Hg": 0.0}, "in_equilibrium_with": ["the phases into which the crystal would decompose, in its place", "elemental Hg"], "adds_to_formation_energy_eV": 0.32}}, "structure": {"cell": {"a": 4.604, "b": 7.965, "c": 7.568}, "sites": [["Hg", "2a", 0, 0.0829, 0], ["Cd", "2a", 0, 0.4177, 0.4997], ["Te", "2a", 0, 0.0841, 0.3739], ["Te", "2a", 0, 0.4173, 0.8729]], "relaxed_in": "r²SCAN+rVV10", "starting_structure": "a calculated one from the Alexandria database"}, "ground_state": {"method": "r²SCAN+rVV10", "program": "our DFT code", "energy_above_hull_meV_per_atom": 9, "magnetic_order": "none"}, "notes_on_the_results": {"notes": ["Charges from +2 to −2 were calculated, in a supercell of 48 atoms whose images lie 11.0 Å apart. There, at one mean-value k-point, away from Γ, VASP relaxed 30 defect structures with PBEsol, and then, with r²SCAN+rVV10, the best at each charge that the defect held. A relaxation stops, often at its first step in the second functional, once it is predicted to gain under 4 meV more in the first or 8 meV in the second, and that gain is counted. One that runs out of steps may have up to 50 meV left. The size correction (after Kumagai and Oba) uses a static permittivity of 13.5 to 14.5 by axis, from our DFT code's perturbation theory with r²SCAN. That functional gives this crystal a direct gap of only 0.34 eV, so the permittivity is a rough one, from a coarse k-mesh that avoids the points of high symmetry.", "Aligned by the mean electrostatic potential, HSE06's valence-band top lies 0.21 eV below r²SCAN+rVV10's, and its conduction-band bottom 0.21 eV above r²SCAN+rVV10's, whose gap is 0.30 eV with the supercell's settings. These values leave out spin–orbit coupling, which narrows the ground state's gap by 0.23 eV. Unless it is said below, a deep level stays put while those edges move, so its depth changes by that edge's shift.", "The level (0/−2) takes more than one electron at once (negative U), and there the charge −1 lies 0.11 eV higher by a hydrogen-like estimate. No positive state was found to be stable in the gap (though the crossing (+2/0) lies only 0.15 eV inside the valence band).", "At a charge of −2, its 4 nearest Te (at first 2.83 Å away) move about 0.3 Å inwards. At a charge of 0, its 4 nearest Te (at first 2.83 Å away) move by 0.3 to 0.7 Å inwards, and two Te have formed a bond of 2.82 Å.", "At a charge of +2 it or the atoms near it can rearrange, but the best such structure that was found misses being stable by 0.30 eV where it comes nearest: one Te atom nearby moves 3.5 Å, into the empty site, and then has 3 Te at 2.90 to 2.95 Å.", "These energies put the crystal 9 meV per atom above its competing phases of other formulas, which is within the functional's error, so it is taken as level with them, which narrows the chemical potentials' range or fixes them.", "Another form of this crystal is 5 meV per atom lower, so this one may be unstable to a distortion that this supercell can't hold.", "The remaining notes are on the crystal's structure and ground state.", "In r²SCAN+rVV10, a gap as narrow as this crystal's is often half the real one, or less."], "on_the_method": {"known_error": "This sort of defect wasn't checked systematically, but donors' levels deeper than 0.1 eV were 0.4 eV from measured ones on average, and anion vacancies' 0.6 eV; formation energies were 0.5 eV off for Schottky and Frenkel pairs, nearly all in halides, and a like calculation of neutral oxygen vacancies was 0.8 eV off."}}, "run_times": {"this_property": ["Our DFT code, r²SCAN single point, 2 runs (8 atoms): 10 s (45 k-points) and 20 s (144 k-points) on 4 vCPUs.", "Our DFT code, r²SCAN single point with band energies (8 atoms, 90 k-points, bands at 111 k-points): 14 s on 16 vCPUs (AMD EPYC).", "Our DFT code, r²SCAN single point with band energies, 2 runs (8 atoms, 90 k-points, bands at 4 k-points): 15 to 18 s each on 4 vCPUs (AMD EPYC).", "Our DFT code, HSE06 single point (8 atoms, 54 k-points): 1.8 min on 16 vCPUs (AMD EPYC).", "Our DFT code, r²SCAN single point with band energies (8 atoms, 72 k-points, bands at 4 k-points): 15 s on 4 vCPUs (AMD EPYC).", "Our DFT code, r²SCAN DFPT permittivity and Born charges with their ground state (8 atoms, 45 k-points): 3.0 min on 16 vCPUs (AMD EPYC).", "Our DFT code, r²SCAN DFPT Γ-point phonons with their ground state (8 atoms, 45 k-points): 15 min on 16 vCPUs (AMD EPYC).", "pydefect, finite-size charge corrections, 24 runs: 2 to 4 s each on 4 vCPUs, summing to 60 s.", "Its runs, timed or not, include those on the perfect crystal, and any on an element, but not those behind its hull of competing phases."]}}